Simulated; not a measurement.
{"pair": "B–Ge", "atomic_numbers": [5, 32], "series": ["Short-range repulsion between B and another atom", "Short-range repulsion between Ge and another atom"], "about": "The energy of two neutral atoms as they're pushed together, over that of the separate atoms in the same method. It sets how an ion scatters and slows in plasma etching, sputtering and implantation. Each value is that of the lowest electronic state found with the nuclei at rest. A real collision can be too fast to stay in that state, and can eject electrons, and in a solid the neighbours change the last few eV.", "method": "All-electron calculations in PySCF, spin-unrestricted, with scalar relativity (spin-free X2C), Gaussian nuclei, density fitting and no spin–orbit coupling. The basis is Dyall's uncontracted all-electron triple-zeta one, to which we added even-tempered diffuse functions, and d and f functions in its gaps. It has no counterpoise correction. Of the functionals, r²SCAN is the main one, and only ωB97M-V has a term for dispersion.", "search": "At each distance r²SCAN searched the spins and the numbers of filled σ, π, δ and φ orbitals, in the like double-zeta basis, with real orbitals and the symmetry C2v. It moved one electron at a time, tried the neighbouring distances' configurations and orbitals, and tried opposite spins on the two atoms. The other methods ranked up to twelve of its configurations within 2 eV of its lowest, in that basis. Its own lowest few and each of theirs were then run in the triple-zeta basis, where each method gives its lowest. They all start from r²SCAN's orbitals, so they can miss a state that it puts higher or lacks, as where Hartree–Fock would part the two spins further, or slide into another of the same symmetry. No solution's stability was tested, so one may be a saddle point, and too high. For each free atom, up to eight within 2 eV were run in every method. A d-block atom was also run from every high-spin filling of its s and d orbitals, and of their hybrids. Under about 100 eV, Hartree–Fock then made a like search of its own for the pair, and gives the lower of its two results. MP2 and CCSD(T) weren't run on that search's states.", "correlated_methods": "CCSD(T) is unrestricted MP2 in the triple-zeta basis, plus the difference between CCSD(T) and MP2 in the double-zeta one, without its highest empty orbitals. For the pair it's the lowest over the configurations that are lowest in r²SCAN, ωB97M-V or MP2. A run with an amplitude over 0.6 has broken down, and isn't counted, for the pair or for an atom. CCSD(T) also needs the same Hartree–Fock determinant in both bases. So under 100 eV it isn't given where a jump in the difference between their MP2 correlation energies suggests otherwise, as at about 0.2% of points. MP2 and CCSD(T) correlate the outer 35 of the 37 electrons, and are given only at distances where a gap still lies between those and the rest. In MP2 tests of four heavy pairs that freeze shallow shells, that raised the repulsion by up to 4% at 20 to 110 eV, and by up to 16% at a few eV.", "formulas": "ZBL, Kr–C and Molière aren't calculations of this pair. They're the general screened Coulomb formulas that simulators of sputtering and implantation use, with the last two on Firsov's screening length, as in SDTrimSP's manual (Mutzke et al., report IPP 2019-02).", "numerical_checks": "A sample of 89 pairs was searched again, about twice as widely. Atoms with open d shells are the hardest to search, and there is one such atom in 39 of those pairs, and two in 14. Of the sample's 1845 distances, the second search was over 0.05 eV lower at 5 (at worst by 0.08 eV, for Mg–La at 2.2 Å, or 4% of its energy of 2.11 eV), and the first at 4 (at worst by 0.12 eV, for Br–Zr at 2 Å, or 7.1% of its energy of -1.67 eV). At 24 test geometries of 12 pairs, a much finer grid, exact integrals on the same density, and dropping fewer nearly dependent functions each moved r²SCAN's repulsion by at most 0.004 eV, and at most 0.7%.", "lab_check": "This sort of pair hasn't been checked against measurements, which we have only for pairs of noble gases. Pairs of noble gases missed our check against 26 curves of 14 pairs, which were fitted to the scattering of fast beams between 1954 and 1974, and mostly come from one review (Leonas, Sov. Phys. Usp. 15, 266 (1973)). At the middles of those curves, from 0.4 to 78 eV, r²SCAN's closest approach is off by a mean 5.4% (the mark was 5%, the signed mean is +3.7% and the worst 13%), CCSD(T)'s by 5.4% and the ZBL formula's by 9.7%. In its changes between pairs, of a mean 0.61 Å, r²SCAN is off by 21% (the mark was a third), with the right sign in 219 of the 222 over 0.1 Å.", "free_atoms_in_r²SCAN": {"B": {"spin": 1, "highest_filled_level_eV": -4.58}, "Ge": {"spin": 2, "highest_filled_level_eV": -4.69}}, "energies_eV": [{"distance_Å": 0.1, "r²SCAN": 11157.8, "LDA": 11152.5, "PBE0": 11157.3, "ωB97M-V": 11158.9, "Hartree–Fock": 11160.3, "MP2": 11157.8, "CCSD(T)": 11157.8, "ZBL": 11224.6, "Kr–C": 11370.2, "Molière": 10860.9}, {"distance_Å": 0.125, "r²SCAN": 7734.4, "LDA": 7728.9, "PBE0": 7734.0, "ωB97M-V": 7735.7, "Hartree–Fock": 7737.5, "MP2": 7735.0, "CCSD(T)": 7735.0, "ZBL": 7792.6, "Kr–C": 7888.6, "Molière": 7549.4}, {"distance_Å": 0.15, "r²SCAN": 5590.4, "LDA": 5585.5, "PBE0": 5590.2, "ωB97M-V": 5591.6, "Hartree–Fock": 5592.8, "MP2": 5590.8, "CCSD(T)": 5590.6, "ZBL": 5678.9, "Kr–C": 5755.6, "Molière": 5516.3}, {"distance_Å": 0.2, "r²SCAN": 3171.8, "LDA": 3167.9, "PBE0": 3171.7, "ωB97M-V": 3172.7, "Hartree–Fock": 3172.9, "MP2": 3171.4, "CCSD(T)": 3171.3, "ZBL": 3312.2, "Kr–C": 3382.6, "Molière": 3258.3}, {"distance_Å": 0.25, "r²SCAN": 1966.7, "LDA": 1962.9, "PBE0": 1966.7, "ωB97M-V": 1967.6, "Hartree–Fock": 1967.6, "MP2": 1966.2, "CCSD(T)": 1966.1, "ZBL": 2095.4, "Kr–C": 2166.2, "Molière": 2110.4}, {"distance_Å": 0.3, "r²SCAN": 1313.4, "LDA": 1309.4, "PBE0": 1313.5, "ωB97M-V": 1314.4, "Hartree–Fock": 1315.0, "MP2": 1313.3, "CCSD(T)": 1313.4, "ZBL": 1399.4, "Kr–C": 1466.6, "Molière": 1455.9}, {"distance_Å": 0.35, "r²SCAN": 926.6, "LDA": 922.4, "PBE0": 927.0, "ωB97M-V": 928.0, "Hartree–Fock": 929.8, "MP2": 927.4, "CCSD(T)": 927.7, "ZBL": 972.6, "Kr–C": 1032.5, "Molière": 1051.2}, {"distance_Å": 0.4, "r²SCAN": 670.9, "LDA": 666.8, "PBE0": 671.6, "ωB97M-V": 672.4, "Hartree–Fock": 676.1, "MP2": 672.3, "CCSD(T)": 672.9, "ZBL": 697.2, "Kr–C": 748.4, "Molière": 784.9}, {"distance_Å": 0.45, "r²SCAN": 486.6, "LDA": 483.0, "PBE0": 487.2, "ωB97M-V": 487.8, "Hartree–Fock": 491.4, "MP2": 487.6, "CCSD(T)": 488.3, "ZBL": 512.5, "Kr–C": 555.1, "Molière": 601.0}, {"distance_Å": 0.5, "r²SCAN": 354.1, "LDA": 351.1, "PBE0": 354.6, "ωB97M-V": 355.0, "Hartree–Fock": 357.9, "MP2": 354.7, "CCSD(T)": 355.2, "ZBL": 384.6, "Kr–C": 419.5, "Molière": 469.1}, {"distance_Å": 0.6, "r²SCAN": 194.6, "LDA": 192.3, "PBE0": 195.1, "ωB97M-V": 195.4, "Hartree–Fock": 197.6, "MP2": 194.8, "CCSD(T)": 195.4, "ZBL": 227.6, "Kr–C": 250.6, "Molière": 297.8}, {"distance_Å": 0.7, "r²SCAN": 113.8, "LDA": 111.8, "PBE0": 114.3, "ωB97M-V": 114.5, "Hartree–Fock": 116.6, "MP2": 114.0, "CCSD(T)": 114.5, "ZBL": 141.8, "Kr–C": 157.0, "Molière": 196.3}, {"distance_Å": 0.8, "r²SCAN": 70.18, "LDA": 68.41, "PBE0": 70.6, "ωB97M-V": 70.74, "Hartree–Fock": 72.96, "MP2": 70.33, "CCSD(T)": 70.89, "ZBL": 91.72, "Kr–C": 102.1, "Molière": 132.8}, {"distance_Å": 0.9, "r²SCAN": 44.69, "LDA": 43.09, "PBE0": 45.07, "ωB97M-V": 45.18, "Hartree–Fock": 47.47, "MP2": 44.86, "CCSD(T)": 45.4, "ZBL": 61.12, "Kr–C": 68.35, "Molière": 91.37}, {"distance_Å": 1.0, "r²SCAN": 28.69, "LDA": 27.22, "PBE0": 29.04, "ωB97M-V": 29.15, "Hartree–Fock": 31.5, "MP2": 28.89, "CCSD(T)": 29.4, "ZBL": 41.69, "Kr–C": 46.85, "Molière": 63.74}, {"distance_Å": 1.1, "r²SCAN": 18.19, "LDA": 16.81, "PBE0": 18.5, "ωB97M-V": 18.61, "Hartree–Fock": 20.96, "MP2": 18.41, "CCSD(T)": 18.87, "ZBL": 29.0, "Kr–C": 32.73, "Molière": 44.94}, {"distance_Å": 1.2, "r²SCAN": 10.79, "LDA": 9.531, "PBE0": 11.11, "ωB97M-V": 11.34, "Hartree–Fock": 13.54, "MP2": 11.05, "CCSD(T)": 11.33, "ZBL": 20.51, "Kr–C": 23.21, "Molière": 31.95}, {"distance_Å": 1.3, "r²SCAN": 5.632, "LDA": 4.461, "PBE0": 5.93, "ωB97M-V": 6.187, "Hartree–Fock": 8.151, "MP2": 6.274, "CCSD(T)": 6.245, "ZBL": 14.71, "Kr–C": 16.66, "Molière": 22.88}, {"distance_Å": 1.4, "r²SCAN": 2.194, "LDA": 1.12, "PBE0": 2.485, "ωB97M-V": 2.767, "Hartree–Fock": 4.424, "MP2": 2.902, "CCSD(T)": 2.789, "ZBL": 10.69, "Kr–C": 12.08, "Molière": 16.48}, {"distance_Å": 1.5, "r²SCAN": 0.003, "LDA": -0.997, "PBE0": 0.285, "ωB97M-V": 0.583, "Hartree–Fock": 1.609, "MP2": 0.482, "CCSD(T)": 0.574, "ZBL": 7.866, "Kr–C": 8.835, "Molière": 11.93}, {"distance_Å": 1.6, "r²SCAN": -1.569, "LDA": -2.26, "PBE0": -1.349, "ωB97M-V": -1.08, "Hartree–Fock": -0.168, "MP2": -1.199, "CCSD(T)": -0.971, "ZBL": 5.85, "Kr–C": 6.503, "Molière": 8.68}], "closest_approach": {"about": "The turning point of a head-on collision with that energy in the centre-of-mass frame, by interpolating each method's energies.", "values": [{"energy_eV": 1, "distance_Å": {"r²SCAN": 1.45, "LDA": 1.405, "PBE0": 1.464, "ωB97M-V": 1.479, "Hartree–Fock": 1.524, "MP2": 1.476, "CCSD(T)": 1.478, "ZBL": 2.277, "Kr–C": 2.245, "Molière": 2.307}, "formulas'_errors_in_%_of_r²SCAN's_distance": {"ZBL": 57.0, "Kr–C": 54.8, "Molière": 59.1}, "of_the_methods_but_Hartree–Fock": {"spread_in_%_of_r²SCAN's_distance": 5.1, "against_ZBL": "all stop the atoms closer together"}}, {"energy_eV": 3, "distance_Å": {"r²SCAN": 1.372, "LDA": 1.338, "PBE0": 1.382, "ωB97M-V": 1.392, "Hartree–Fock": 1.448, "MP2": 1.397, "CCSD(T)": 1.393, "ZBL": 1.839, "Kr–C": 1.86, "Molière": 1.942}, "formulas'_errors_in_%_of_r²SCAN's_distance": {"ZBL": 34.0, "Kr–C": 35.6, "Molière": 41.5}, "of_the_methods_but_Hartree–Fock": {"spread_in_%_of_r²SCAN's_distance": 4.2, "against_ZBL": "all stop the atoms closer together"}}, {"energy_eV": 10, "distance_Å": {"r²SCAN": 1.213, "LDA": 1.192, "PBE0": 1.219, "ωB97M-V": 1.223, "Hartree–Fock": 1.262, "MP2": 1.219, "CCSD(T)": 1.223, "ZBL": 1.422, "Kr–C": 1.46, "Molière": 1.555}, "formulas'_errors_in_%_of_r²SCAN's_distance": {"ZBL": 17.2, "Kr–C": 20.4, "Molière": 28.2}, "of_the_methods_but_Hartree–Fock": {"spread_in_%_of_r²SCAN's_distance": 2.5, "against_ZBL": "all stop the atoms closer together"}}, {"energy_eV": 30, "distance_Å": {"r²SCAN": 0.99, "LDA": 0.979, "PBE0": 0.993, "ωB97M-V": 0.993, "Hartree–Fock": 1.012, "MP2": 0.991, "CCSD(T)": 0.995, "ZBL": 1.09, "Kr–C": 1.125, "Molière": 1.219}, "formulas'_errors_in_%_of_r²SCAN's_distance": {"ZBL": 10.1, "Kr–C": 13.6, "Molière": 23.1}, "of_the_methods_but_Hartree–Fock": {"spread_in_%_of_r²SCAN's_distance": 1.6, "against_ZBL": "all stop the atoms closer together"}}, {"energy_eV": 100, "distance_Å": {"r²SCAN": 0.726, "LDA": 0.722, "PBE0": 0.727, "ωB97M-V": 0.727, "Hartree–Fock": 0.732, "MP2": 0.726, "CCSD(T)": 0.727, "ZBL": 0.78, "Kr–C": 0.805, "Molière": 0.875}, "formulas'_errors_in_%_of_r²SCAN's_distance": {"ZBL": 7.4, "Kr–C": 10.9, "Molière": 20.6}, "of_the_methods_but_Hartree–Fock": {"spread_in_%_of_r²SCAN's_distance": 0.7, "against_ZBL": "all stop the atoms closer together"}}, {"energy_eV": 300, "distance_Å": {"r²SCAN": 0.527, "LDA": 0.525, "PBE0": 0.527, "ωB97M-V": 0.527, "Hartree–Fock": 0.529, "MP2": 0.527, "CCSD(T)": 0.527, "ZBL": 0.546, "Kr–C": 0.564, "Molière": 0.598}, "formulas'_errors_in_%_of_r²SCAN's_distance": {"ZBL": 3.6, "Kr–C": 7.1, "Molière": 13.6}, "of_the_methods_but_Hartree–Fock": {"spread_in_%_of_r²SCAN's_distance": 0.4, "against_ZBL": "all stop the atoms closer together"}}, {"energy_eV": 1000, "distance_Å": {"r²SCAN": 0.3387, "LDA": 0.338, "PBE0": 0.3387, "ωB97M-V": 0.3389, "Hartree–Fock": 0.3391, "MP2": 0.3388, "CCSD(T)": 0.3388, "ZBL": 0.346, "Kr–C": 0.3548, "Molière": 0.3582}, "formulas'_errors_in_%_of_r²SCAN's_distance": {"ZBL": 2.2, "Kr–C": 4.8, "Molière": 5.8}, "of_the_methods_but_Hartree–Fock": {"spread_in_%_of_r²SCAN's_distance": 0.2, "against_ZBL": "all stop the atoms closer together"}}, {"energy_eV": 3000, "distance_Å": {"r²SCAN": 0.2055, "LDA": 0.2053, "PBE0": 0.2054, "ωB97M-V": 0.2055, "Hartree–Fock": 0.2055, "MP2": 0.2054, "CCSD(T)": 0.2054, "ZBL": 0.2102, "Kr–C": 0.2127, "Molière": 0.2089}, "formulas'_errors_in_%_of_r²SCAN's_distance": {"ZBL": 2.3, "Kr–C": 3.5, "Molière": 1.7}, "of_the_methods_but_Hartree–Fock": {"spread_in_%_of_r²SCAN's_distance": 0.1, "against_ZBL": "all stop the atoms closer together"}}]}, "momentum_transfer_cross_section": {"about": "The classical scattering integral of 1 − cos θ over the impact area, at that energy in the centre-of-mass frame, by our own quadrature. A calculated curve counts only where it's positive, so the pair's attraction is left out. The nuclear stopping is the energy that the moving atom loses to one at rest, integrated over the impact area, and so is that area times half its loss in a head-on collision. It's for the elements' mean masses, and leaves out electronic stopping.", "values": [{"energy_eV": 100, "area_Å²": {"r²SCAN": 2.06, "LDA": 2.03, "PBE0": 2.07, "ωB97M-V": 2.07, "Hartree–Fock": 2.11, "MP2": 2.06, "CCSD(T)": 2.07, "ZBL": 2.38, "Kr–C": 2.54, "Molière": 3.01}, "formulas'_errors_in_%_of_r²SCAN's_area": {"ZBL": 15.3, "Kr–C": 23.1, "Molière": 46.1}, "nuclear_stopping": {"B on Ge": {"energy_in_the_laboratory_eV": 115, "eV_Å²": {"r²SCAN": 53.4, "ZBL": 61.6}}, "Ge on B": {"energy_in_the_laboratory_eV": 772, "eV_Å²": {"r²SCAN": 359.0, "ZBL": 414.0}}}}, {"energy_eV": 300, "area_Å²": {"r²SCAN": 1.1, "LDA": 1.1, "PBE0": 1.11, "ωB97M-V": 1.11, "Hartree–Fock": 1.11, "MP2": 1.1, "CCSD(T)": 1.11, "ZBL": 1.22, "Kr–C": 1.3, "Molière": 1.51}, "formulas'_errors_in_%_of_r²SCAN's_area": {"ZBL": 10.4, "Kr–C": 17.9, "Molière": 36.9}, "nuclear_stopping": {"B on Ge": {"energy_in_the_laboratory_eV": 345, "eV_Å²": {"r²SCAN": 85.8, "ZBL": 94.7}}, "Ge on B": {"energy_in_the_laboratory_eV": 2316, "eV_Å²": {"r²SCAN": 576.0, "ZBL": 637.0}}}}, {"energy_eV": 1000, "area_Å²": {"r²SCAN": 0.501, "LDA": 0.499, "PBE0": 0.502, "ωB97M-V": 0.502, "Hartree–Fock": 0.504, "MP2": 0.502, "CCSD(T)": 0.502, "ZBL": 0.521, "Kr–C": 0.552, "Molière": 0.591}, "formulas'_errors_in_%_of_r²SCAN's_area": {"ZBL": 3.9, "Kr–C": 10.2, "Molière": 17.9}, "nuclear_stopping": {"B on Ge": {"energy_in_the_laboratory_eV": 1149, "eV_Å²": {"r²SCAN": 130.0, "ZBL": 135.0}}, "Ge on B": {"energy_in_the_laboratory_eV": 7719, "eV_Å²": {"r²SCAN": 873.0, "ZBL": 907.0}}}}, {"energy_eV": 3000, "area_Å²": {"r²SCAN": 0.199, "LDA": 0.199, "PBE0": 0.199, "ωB97M-V": 0.2, "Hartree–Fock": 0.2, "MP2": 0.199, "CCSD(T)": 0.199, "ZBL": 0.209, "Kr–C": 0.218, "Molière": 0.216}, "formulas'_errors_in_%_of_r²SCAN's_area": {"ZBL": 5.0, "Kr–C": 9.1, "Molière": 8.4}, "nuclear_stopping": {"B on Ge": {"energy_in_the_laboratory_eV": 3447, "eV_Å²": {"r²SCAN": 155.0, "ZBL": 163.0}}, "Ge on B": {"energy_in_the_laboratory_eV": 23156, "eV_Å²": {"r²SCAN": 1040.0, "ZBL": 1090.0}}}}]}, "electronic_states": {"about": "In r²SCAN. The screening is the energy as a share of the bare nuclei's repulsion. The spin is the excess of electrons with one spin over those with the other, or 2S. Where S² is well over S(S + 1), the determinant mixes several spin states, and its spin needn't be the true ground state's. Other methods' spins are given where their lowest configuration's differs. A dipole is positive if the second atom's end is. The next configuration's energy is over the lowest's, and is given only where one that was run lies within 1 eV. It has to differ in its numbers of σ, π, δ or φ electrons, or of doubly filled orbitals.", "values": [{"distance_Å": 0.1, "screening": 0.484, "electrons": "17 σ, 16 π, 4 δ", "spin": 1, "S²": 0.75, "highest_filled_level_eV": -2.2, "dipole_D": 2.68, "starts_tried": 7}, {"distance_Å": 0.125, "screening": 0.42, "electrons": "17 σ, 16 π, 4 δ", "spin": 1, "S²": 0.75, "highest_filled_level_eV": -2.11, "dipole_D": 0.43, "starts_tried": 8}, {"distance_Å": 0.15, "screening": 0.364, "electrons": "17 σ, 16 π, 4 δ", "spin": 1, "S²": 0.75, "highest_filled_level_eV": -2.56, "dipole_D": 0.07, "starts_tried": 6}, {"distance_Å": 0.2, "screening": 0.275, "electrons": "17 σ, 16 π, 4 δ", "spin": 1, "S²": 0.75, "highest_filled_level_eV": -2.89, "dipole_D": 0.94, "starts_tried": 6}, {"distance_Å": 0.25, "screening": 0.213, "electrons": "17 σ, 16 π, 4 δ", "spin": 1, "S²": 0.75, "highest_filled_level_eV": -2.82, "dipole_D": 2.02, "starts_tried": 6}, {"distance_Å": 0.3, "screening": 0.171, "electrons": "17 σ, 16 π, 4 δ", "spin": 1, "S²": 0.75, "highest_filled_level_eV": -2.75, "dipole_D": 2.94, "starts_tried": 6}, {"distance_Å": 0.35, "screening": 0.141, "electrons": "17 σ, 16 π, 4 δ", "spin": 1, "S²": 0.75, "highest_filled_level_eV": -2.88, "dipole_D": 3.35, "starts_tried": 6}, {"distance_Å": 0.4, "screening": 0.116, "electrons": "17 σ, 16 π, 4 δ", "spin": 1, "S²": 0.75, "highest_filled_level_eV": -3.9, "dipole_D": 2.14, "starts_tried": 5}, {"distance_Å": 0.45, "screening": 0.095, "electrons": "17 σ, 16 π, 4 δ", "spin": 1, "S²": 0.75, "highest_filled_level_eV": -6.34, "dipole_D": 0.66, "starts_tried": 5}, {"distance_Å": 0.5, "screening": 0.0769, "electrons": "17 σ, 16 π, 4 δ", "spin": 1, "S²": 0.76, "highest_filled_level_eV": -7.67, "dipole_D": 0.55, "starts_tried": 6}, {"distance_Å": 0.6, "screening": 0.0507, "electrons": "17 σ, 16 π, 4 δ", "spin": 1, "S²": 0.76, "highest_filled_level_eV": -7.72, "dipole_D": 0.75, "starts_tried": 6}, {"distance_Å": 0.7, "screening": 0.0346, "electrons": "17 σ, 16 π, 4 δ", "spin": 1, "S²": 0.76, "highest_filled_level_eV": -7.65, "dipole_D": 0.91, "starts_tried": 6}, {"distance_Å": 0.8, "screening": 0.0244, "electrons": "17 σ, 16 π, 4 δ", "spin": 1, "S²": 0.76, "highest_filled_level_eV": -7.52, "dipole_D": 1.07, "starts_tried": 6}, {"distance_Å": 0.9, "screening": 0.0175, "electrons": "17 σ, 16 π, 4 δ", "spin": 1, "S²": 0.76, "highest_filled_level_eV": -7.27, "dipole_D": 1.18, "starts_tried": 6}, {"distance_Å": 1.0, "screening": 0.0125, "electrons": "17 σ, 16 π, 4 δ", "spin": 1, "S²": 0.76, "highest_filled_level_eV": -6.93, "dipole_D": 1.19, "next_configuration_eV": 0.7, "starts_tried": 6}, {"distance_Å": 1.1, "screening": 0.00868, "electrons": "17 σ, 16 π, 4 δ", "spin": 1, "S²": 0.76, "highest_filled_level_eV": -6.56, "dipole_D": 1.11, "next_configuration_eV": 0.17, "starts_tried": 8}, {"distance_Å": 1.2, "screening": 0.00562, "electrons": "18 σ, 15 π, 4 δ", "spin": 1, "S²": 0.76, "highest_filled_level_eV": -6.68, "dipole_D": 0.52, "next_configuration_eV": 0.41, "starts_tried": 11}, {"distance_Å": 1.3, "screening": 0.00318, "electrons": "18 σ, 15 π, 4 δ", "spin": 1, "S²": 0.85, "highest_filled_level_eV": -6.28, "dipole_D": 0.34, "next_configuration_eV": 0.99, "starts_tried": 12}, {"distance_Å": 1.4, "screening": 0.00133, "electrons": "18 σ, 15 π, 4 δ", "spin": 1, "S²": 0.95, "highest_filled_level_eV": -5.94, "dipole_D": 0.3, "spin_in_other_methods": {"Hartree–Fock": 3}, "next_configuration_eV": 0.65, "starts_tried": 12}, {"distance_Å": 1.5, "screening": 1.92e-06, "electrons": "18 σ, 15 π, 4 δ", "spin": 1, "S²": 0.97, "highest_filled_level_eV": -5.67, "dipole_D": 0.31, "spin_in_other_methods": {"Hartree–Fock": 3, "MP2": 3}, "next_configuration_eV": 0.14, "starts_tried": 12}, {"distance_Å": 1.6, "screening": -0.00109, "electrons": "19 σ, 14 π, 4 δ", "spin": 3, "S²": 3.75, "highest_filled_level_eV": -5.52, "dipole_D": 0.22, "spin_in_other_methods": {"LDA": 1}, "next_configuration_eV": 0.26, "starts_tried": 13}]}, "convergence_with_the_basis": [{"distance_Å": 0.2, "r²SCAN_eV": {"double_zeta": 3183.0, "triple_zeta": 3171.8, "quadruple_zeta": 3170.9}, "triple_over_quadruple_in_%": 0.0}, {"distance_Å": 0.5, "r²SCAN_eV": {"double_zeta": 356.6, "triple_zeta": 354.1, "quadruple_zeta": 354.0}, "triple_over_quadruple_in_%": 0.1}, {"distance_Å": 1.0, "r²SCAN_eV": {"double_zeta": 29.11, "triple_zeta": 28.69, "quadruple_zeta": 28.59}, "triple_over_quadruple_in_%": 0.4}, {"distance_Å": 1.4, "r²SCAN_eV": {"double_zeta": 2.318, "triple_zeta": 2.194, "quadruple_zeta": 2.177}, "triple_over_quadruple_in_%": 0.8}], "against_VASP": {"about": "How close VASP's PAW files can come. These are other runs than those above: r²SCAN without spin and with Fermi smearing of 0.3 eV, for the pair and its atoms, so that both codes treat spin and occupations alike. The values are free energies. VASP had its PBE-made files, a cubic box of 11 Å and the stated cutoff. Its error is against PySCF with all electrons, and includes those of its frozen cores, its overlapping spheres, its cutoff and its box, and that of PySCF's basis. The box's reached 3.5% in tests with Cs, at 3 eV. VASP's error is given as a percentage only where the all-electron repulsion is over 3 eV. A null is a run that didn't converge or finish, as VASP's may not where its spheres overlap far.", "values": [{"distance_Å": 0.6, "all_electrons_eV": 194.6, "VASP_eV": {"B and Ge at 400 eV": 120.2, "B and Ge_d at 400 eV": 233.3, "B_h_GW and Ge_sv_GW at 900 eV": 193.6}, "error_in_%": {"B and Ge at 400 eV": -38.2, "B and Ge_d at 400 eV": 19.9, "B_h_GW and Ge_sv_GW at 900 eV": -0.5}}, {"distance_Å": 0.7, "all_electrons_eV": 113.8, "VASP_eV": {"B and Ge at 400 eV": 84.65, "B and Ge_d at 400 eV": 141.0, "B_h_GW and Ge_sv_GW at 900 eV": 115.4}, "error_in_%": {"B and Ge at 400 eV": -25.6, "B and Ge_d at 400 eV": 23.9, "B_h_GW and Ge_sv_GW at 900 eV": 1.3}}, {"distance_Å": 0.8, "all_electrons_eV": 70.21, "VASP_eV": {"B and Ge at 400 eV": 59.66, "B and Ge_d at 400 eV": 84.93, "B_h_GW and Ge_sv_GW at 900 eV": 71.2}, "error_in_%": {"B and Ge at 400 eV": -15.0, "B and Ge_d at 400 eV": 21.0, "B_h_GW and Ge_sv_GW at 900 eV": 1.4}}, {"distance_Å": 0.9, "all_electrons_eV": 44.7, "VASP_eV": {"B and Ge at 400 eV": 41.63, "B and Ge_d at 400 eV": 51.29, "B_h_GW and Ge_sv_GW at 900 eV": 45.33}, "error_in_%": {"B and Ge at 400 eV": -6.9, "B and Ge_d at 400 eV": 14.7, "B_h_GW and Ge_sv_GW at 900 eV": 1.4}}, {"distance_Å": 1.0, "all_electrons_eV": 28.61, "VASP_eV": {"B and Ge at 400 eV": 28.38, "B and Ge_d at 400 eV": 31.2, "B_h_GW and Ge_sv_GW at 900 eV": 29.03}, "error_in_%": {"B and Ge at 400 eV": -0.8, "B and Ge_d at 400 eV": 9.1, "B_h_GW and Ge_sv_GW at 900 eV": 1.5}}, {"distance_Å": 1.1, "all_electrons_eV": 17.86, "VASP_eV": {"B and Ge at 400 eV": 18.55, "B and Ge_d at 400 eV": 18.88, "B_h_GW and Ge_sv_GW at 900 eV": 18.09}, "error_in_%": {"B and Ge at 400 eV": 3.9, "B and Ge_d at 400 eV": 5.7, "B_h_GW and Ge_sv_GW at 900 eV": 1.3}}, {"distance_Å": 1.2, "all_electrons_eV": 10.45, "VASP_eV": {"B and Ge at 400 eV": 11.23, "B and Ge_d at 400 eV": 10.89, "B_h_GW and Ge_sv_GW at 900 eV": 10.57}, "error_in_%": {"B and Ge at 400 eV": 7.5, "B and Ge_d at 400 eV": 4.3, "B_h_GW and Ge_sv_GW at 900 eV": 1.1}}, {"distance_Å": 1.3, "all_electrons_eV": 5.345, "VASP_eV": {"B and Ge at 400 eV": 5.936, "B and Ge_d at 400 eV": 5.556, "B_h_GW and Ge_sv_GW at 900 eV": 5.411}, "error_in_%": {"B and Ge at 400 eV": 11.1, "B and Ge_d at 400 eV": 3.9, "B_h_GW and Ge_sv_GW at 900 eV": 1.2}}, {"distance_Å": 1.4, "all_electrons_eV": 1.928, "VASP_eV": {"B and Ge at 400 eV": 2.301, "B and Ge_d at 400 eV": 2.027, "B_h_GW and Ge_sv_GW at 900 eV": 1.97}}, {"distance_Å": 1.5, "all_electrons_eV": -0.275, "VASP_eV": {"B and Ge at 400 eV": -0.053, "B and Ge_d at 400 eV": -0.239, "B_h_GW and Ge_sv_GW at 900 eV": -0.245}}, {"distance_Å": 1.6, "all_electrons_eV": -1.639, "VASP_eV": {"B and Ge at 400 eV": -1.508, "B and Ge_d at 400 eV": -1.633, "B_h_GW and Ge_sv_GW at 900 eV": -1.618}}, {"distance_Å": 1.8, "all_electrons_eV": -2.871, "VASP_eV": {"B and Ge at 400 eV": -2.831, "B and Ge_d at 400 eV": -2.873, "B_h_GW and Ge_sv_GW at 900 eV": -2.863}}]}, "run_times": ["a free atom's levels in PySCF, in r²SCAN and then Hartree–Fock, to choose its frozen core, 2 runs (1 atoms): 2 to 3 s each on 16 vCPUs (AMD EPYC).", "all-electron runs of a free atom in PySCF: a search of its configurations in r²SCAN, and then LDA, PBE0, ωB97M-V, Hartree–Fock, MP2 and CCSD(T), 2 runs (1 atoms): 6 to 179 s each on 16 vCPUs (AMD EPYC).", "all-electron runs of the pair at each distance in PySCF: a search of its configurations in r²SCAN, and then LDA, PBE0, ωB97M-V, Hartree–Fock, MP2 and CCSD(T) (2 atoms): 3,259 s on 16 vCPUs (AMD EPYC).", "a search of the pair's configurations, in all-electron Hartree–Fock in PySCF (2 atoms): 120 s on 16 vCPUs (AMD EPYC).", "a wider search of the pair's configurations, in all-electron r²SCAN in PySCF (2 atoms): 125 s on 16 vCPUs (AMD EPYC).", "all-electron r²SCAN single points without spin in PySCF, of the pair and its atoms (2 atoms): 38 s on 16 vCPUs (AMD EPYC)."]}